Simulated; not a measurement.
{"formula": "Cu2WO5", "space_group": "C2/m", "property": "electronic permittivity and Born charges", "method": {"name": "HSE06 perturbation theory, with the ions held, on the structure from r²SCAN, in its magnetic order and averaged over that order's domains", "program": "dft", "known_error": "In our tests of HSE06 on 15 magnetic insulators, beside four in which it gave no value or didn't finish, the electronic permittivity was typically 6% from the measured one, and no crystal's mean error was much over 10%, except in two compounds of Eu, whose values were 20 and 51% too high."}, "notes": ["The indices and the reflectance, at normal incidence, hold well below the gap and above the vibrations, and the polarisability is by Clausius and Mossotti's relation. A single permittivity is a mean over directions, and the single index and the reflectance follow from the mean electronic permittivity. The principal indices are listed lowest first, and the birefringence is their spread.", "Tensors have x along a and y in the plane of a and b, and a Born tensor is that of the atom at its site's listed position, with a row for each direction of the field. An element's sites are numbered in the structure's order.", "The structure's stability wasn't tested in HSE06.", "The values leave out spin–orbit coupling.", "The remaining notes are on the crystal's structure and ground state.", "r²SCAN can choose the wrong magnetic order, or give one to a crystal that really has none."], "caution": "Some of these results are doubtful; see the notes after them.", "values": {"electronic_permittivity": 3.81, "refractive_index": 1.95, "principal_refractive_indices": [1.879, 1.962, 2.013], "birefringence": 0.134, "reflectance_below_the_gap": 0.104, "electronic_polarisability_Å3_per_formula_unit": 12.4, "electronic_permittivity_tensor": [[3.68, 0, 0.24], [0, 3.85, 0], [0.24, 0, 3.9]], "born_charges_e": [{"site": "Cu1", "mean": 2.24, "tensor": [[2.47, 0.37, 0.46], [0.28, 2.37, -0.5], [0.26, 0.12, 1.89]]}, {"site": "Cu2", "mean": 2.33, "tensor": [[2.03, 0, 0.26], [0, 2.38, 0], [0.17, 0, 2.59]]}, {"site": "W", "mean": 4.32, "tensor": [[3.84, 0, -0.08], [0, 4.41, 0], [0.33, 0, 4.72]]}, {"site": "O1", "mean": -1.88, "tensor": [[-2.15, 0, -0.09], [0, -2.07, 0], [0.16, 0, -1.43]]}, {"site": "O2", "mean": -1.85, "tensor": [[-0.85, 0, -0.67], [0, -0.81, 0], [-0.94, 0, -3.88]]}, {"site": "O3", "mean": -1.56, "tensor": [[-2.23, 0, 1.19], [0, -0.92, 0], [1.1, 0, -1.54]]}, {"site": "O4", "mean": -1.8, "tensor": [[-1.55, 0.71, -0.54], [0.76, -2.68, 0.76], [-0.54, 0.68, -1.17]]}]}, "structure": {"cell": {"a": 9.529, "b": 6.509, "c": 8.098, "beta": 121.18}, "sites": [["Cu", "4e", 0.25, 0.25, 0], ["Cu", "4i", 0.0577, 0, 0.198], ["W", "4i", 0.409, 0, 0.6897], ["O", "4i", 0.1545, 0, 0.0339], ["O", "4i", 0.2571, 0, 0.4402], ["O", "4i", 0.3198, 0, 0.8323], ["O", "8j", 0.0364, 0.275, 0.7511]], "relaxed_in": "r²SCAN", "starting_structure": "a calculated one from the Open Quantum Materials Database"}, "ground_state": {"method": "r²SCAN", "program": "dft", "energy_above_hull_meV_per_atom": 69, "magnetic_order": "antiferromagnetic"}, "notes_on_the_results": {"notes": ["Where the gap without exact exchange is narrow or closed, as it is here, HSE06's electronic permittivity can be far off.", "The remaining notes are on the crystal's structure and ground state.", "In its magnetic order, a distortion shifts atoms by up to 0.02 Å, which is averaged out in the structure that is given.", "Without a U, the gap in r²SCAN of a compound with moments on an open d shell can be several times too narrow."]}, "run_times": {"this_property": ["HSE06 single point (32 atoms, 24 k-points, spin-polarised): 2.7 min on 16 vCPUs (AMD EPYC).", "HSE06 DFPT permittivity and Born charges with their ground state (32 atoms, 24 k-points, spin-polarised): 68 min on 32 vCPUs (AMD EPYC).", "Together these used 37 vCPU-hours."]}}